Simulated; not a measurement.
{"formula": "Y2P4O13", "space_group": "C222_1", "property": "vacancy", "of": {"defect": "Y vacancy", "charge": 0}, "method": {"name": "r²SCAN supercell, relaxed in a fixed cell", "program": "dft", "known_error": "In 25 pure metals the vacancy's energy was 0.3 eV from the measured one on average and up to 1.1 eV off, and five vacancies other than O's in compounds with a gap were 0.2 to 1.1 eV too low; no alloy or metallic compound was checked, and of magnetic compounds only two oxides, whose O vacancies were 0.3 and 0.9 eV too high."}, "notes": ["Only the neutral defect was calculated, though in a crystal with a gap a charged one may cost less.", "The remaining notes are on the crystal's structure and ground state.", "The gap in r²SCAN is typically 20 to 30% too narrow, by our tests."], "caution": "The crystal's structure or ground state is in some doubt; see the notes after the results.", "structure": {"cell": {"a": 7.041, "b": 17.35, "c": 8.588}, "sites": [["Y", "8c", 0.2502, 0.1465, 0.1467], ["P", "8c", 0.2138, 0.4359, 0.2737], ["P", "8c", 0.2407, 0.1594, 0.5008], ["O", "4b", 0, 0.4109, 0.25], ["O", "8c", 0.0789, 0.3518, 0.9032], ["O", "8c", 0.0787, 0.1574, 0.3828], ["O", "8c", 0.2044, 0.0837, 0.6062], ["O", "8c", 0.2092, 0.1162, 0.8962], ["O", "8c", 0.2336, 0.4797, 0.7017], ["O", "8c", 0.244, 0.2278, 0.6067]], "relaxed_in": "r²SCAN", "starting_structure": "a calculated one from the Materials Project"}, "values": {"formation_energy_with_its_atom_put_in_its_element_eV": null, "element_as": null, "change_of_net_moment_muB": null}, "ground_state": {"method": "r²SCAN", "program": "dft", "energy_above_hull_meV_per_atom": 7, "magnetic_order": "none"}, "notes_on_the_results": {"notes": ["Its energy isn't settled. Of the 74 atoms over 5.0 Å away, it moves 4 by more than the 0.5 Å that is allowed. The largest such move is O's 1.02 Å, so the supercell may be too small for it, or the crystal unstable. In a supercell of 114 atoms that repeats every 11.1 Å, the calculation gave 16.76 eV for the vacancy, against hcp Y (space group P6_3/mmc, ferromagnetic in r²SCAN, unlike the real metal; the moments lower that metal by about 40 meV per Y atom). The vacancy is set against the supercell relaxed without it, which lies 0.02 eV under the undistorted crystal. The cell's net moment changed by 1.00 μB. A lone vacancy's energy in this crystal may be very different, so nothing here counts as a value. A learned potential (PET-OMat) gave DFT its first guess. Eight further starting structures for DFT had a new bond between two of the vacancy's anions, or one anion moved into the empty site. One of the second kind gave the lowest form. Its lead over the other forms may include the crystal's own gain.", "The remaining notes are on the crystal's structure and ground state.", "Learned potentials relaxed some other structures of this formula and put them higher, and DFT didn't calculate them, so one may still be lower."]}, "run_times": {"this_property": ["The learned potential PET-OMat, relaxations of a supercell with a vacancy (113 atoms, 1 defect position): 9.1 min on 16 vCPUs (AMD EPYC).", "r²SCAN relaxation in a fixed cell, 23 runs (4 k-points): from 57 s (113 atoms, 8 steps) to 4.4 min (113 atoms, spin-polarised, 10 steps) on 16 vCPUs, summing to 50 min.", "r²SCAN single point, 40 runs: from 27 s to 2.3 min (both of those: 113 atoms, 4 k-points, spin-polarised) on 16 vCPUs, summing to 47 min.", "r²SCAN single point, 2 runs (38 atoms): 34 s (12 k-points) and 63 s (36 k-points) on 4 vCPUs (Intel Xeon).", "Together these used 29 vCPU-hours.", "Its runs, timed or not, include those on the perfect crystal, but not any shared ones behind its element's energy."]}}